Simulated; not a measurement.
{"material": "amorphous SiO₂/largely crystalline HfO₂ with an oxide layer of 75% Nb and 25% Sc", "family": "dipole layers between amorphous silica and largely crystalline hafnia", "design": {"dopant": "Sc", "codopant": "Nb", "share": 75}, "added_cations_1e14_per_cm2": {"Nb": 5.44, "Sc": 1.81}, "method": "Learned potentials made this structure. NEP89 quenched the two films, and PET-MAD relaxed them, and then, with every mass set to 25 u, melted the middle of the stack at 5000 K, held it at 3200 K for 4.5 ps, cooled it to 1400 K in 9 ps and then to 100 K, and relaxed it. r²SCAN at 500 eV (PAW, Γ point, dipole correction) then relaxed it for up to 12 steps, towards 0.12 eV/Å. Atoms tagged 0 stayed where the potentials put them, and those tagged 2 moved as one body. The undoped stacks' and crystalline oxides' values were calculated beforehand in the DFT code, with the same PAW files. A threshold shift is the vacuum step of a blank, which is the same stack with a layer of HfO₂, less this stack's.", "check_against_measurements": "This method missed its check: for six elements, differences between mean shifts were 0.32 V off, where 0.25 was allowed and predicting no change gives 0.44. That supports a large change's direction, and not its size. The other quantities are unchecked. No measured shift was compared for Nb. Measured with Sc alone, in other stacks: −0.05 V for a whole film of its oxide, with fixed charge taken out (Adachi et al., ECS Transactions 11(4), 157, 2007).", "limits": "There is no silicon channel, gate metal or fixed charge, and the layer was put at the interface by hand. The potentials have no explicit long-range electrostatics. PET-MAD's energies favour large dipoles more than r²SCAN's do, so it probably exaggerates differences between layers. The slab's free faces can set its gap. The melt's height is fixed by an assumed volume for each oxide, which the added thickness mostly repeats.", "note": "This is one small glass. Its step scatters from glass to glass by 0.6 to 1.2 V, depending on the layer, so only the mean of many is a prediction. A state's shares are as the DFT code divides it among the atoms, and another division would give other shares.", "zero_of_the_shifts": "The blank only adds HfO₂ to HfO₂, which should shift nothing, yet its vacuum step lies 0.26 ± 0.05 V from that of the stack with no layer, for an unknown cause. So the zero of these shifts is unsure by about that much, and those from the blank were mostly more negative than the measured ones. This layer's mean shift is negative from the blank and positive from the stack with no layer, so the calculation doesn't show which way it moves a threshold.", "threshold_shift_of_all_cells_V": {"mean": -0.205, "standard_error": 0.066, "cells": 126, "mean_from_the_stack_with_no_layer": 0.056}, "r2SCAN": {"vacuum_step_hafnia_less_silica_eV": -2.176, "slab_gap_eV": 3.129, "highest_filled_state_shares": {"O": 0.95, "Si": 0.04, "Hf": 0.0, "Nb": 0.0, "Sc": 0.01}, "lowest_empty_state_shares": {"O": 0.32, "Si": 0.0, "Hf": 0.07, "Nb": 0.62, "Sc": 0.0}, "threshold_shift_V": -0.21, "largest_force_left_eV_per_angstrom": 0.094, "dopants": {"Nb": {"effective_coordination_number": 4.21, "oxygen_bond_angstrom": 1.886, "share_of_its_oxygens_on_Si": 0.25, "share_of_its_oxygens_on_Hf": 0.5}, "Sc": {"effective_coordination_number": 4.24, "oxygen_bond_angstrom": 2.038, "share_of_its_oxygens_on_Si": 0.62, "share_of_its_oxygens_on_Hf": 0.12}}, "Si_O_Si_bridges": 42, "oxygens_on_one_Si": 12, "O_O_bonds": 0}, "structure_from_the_learned_potentials": {"cell_angstrom": [10.5, 10.5, 30.0], "elements": "O Si Si Si O O O Si O O O Si Si O Si O Si Si Si O Si O O Si O O O Si Si O O O O O Si O O Si O O Si O O O O Si O O Si O O O O Si O Si O O O Si Si O O Si O O O O O O O O Hf O O Hf O O O O Hf O O Hf Hf O Hf O O O Hf O Hf O O O O O Hf O Hf O O O Hf O O Hf O O Hf Hf O O Hf O O O O Hf Hf O O O O Hf O Hf O O Hf O O O Hf O O O Hf O Hf O O Hf O O Nb Nb O Nb O O O O Sc O Sc O O Nb Nb Nb O O O O O O O O", "tags": "11100011111001000110111001011001110001011000001100101011000001110010000121212211121221122211111221212111221211112122221122111122221211222222112111111111111111111111111111", "positions_angstrom": [[4.663, 2.411, 12.344], [4.734, 3.838, 11.581], [6.581, 7.157, 9.397], [1.159, 3.825, 6.218], [6.919, 7.622, 6.234], [6.469, 1.469, 6.456], [10.179, 3.974, 10.089], [9.385, 2.593, 10.622], [8.484, 9.62, 13.721], [7.299, 0.279, 11.548], [0.946, 10.494, 11.169], [8.874, 3.632, 6.544], [10.361, 4.846, 8.719], [2.329, 0.162, 13.33], [3.841, 4.795, 6.022], [1.033, 4.197, 7.805], [7.846, 0.888, 7.133], [7.081, 1.146, 10.132], [4.11, 0.347, 10.134], [4.77, 3.497, 5.623], [7.356, 5.368, 11.724], [9.807, 1.264, 9.824], [1.393, 5.638, 13.09], [8.081, 8.376, 7.118], [1.217, 0.791, 8.455], [9.742, 2.444, 12.158], [1.856, 8.238, 7.636], [1.839, 9.81, 14.622], [0.365, 0.079, 9.635], [8.982, 2.022, 6.837], [10.392, 9.069, 9.088], [6.266, 4.222, 11.396], [5.6, 7.941, 10.374], [9.044, 8.228, 16.039], [2.26, 1.358, 7.352], [3.602, 4.779, 7.621], [3.718, 9.927, 8.846], [7.086, 10.084, 13.015], [2.317, 4.683, 5.43], [7.784, 2.593, 10.343], [1.942, 1.053, 11.983], [7.567, 8.204, 8.677], [1.594, 2.268, 6.204], [10.159, 4.002, 5.592], [4.715, 6.122, 5.7], [6.066, 3.047, 6.506], [6.457, 6.195, 12.836], [5.486, 1.158, 9.852], [0.318, 7.854, 8.111], [0.245, 6.421, 8.885], [2.954, 1.305, 10.711], [8.157, 9.908, 6.577], [1.834, 2.538, 12.691], [4.162, 3.597, 8.564], [6.308, 0.394, 14.262], [4.998, 8.494, 11.729], [7.372, 3.883, 5.982], [3.384, 2.216, 8.165], [7.768, 0.681, 8.718], [3.17, 9.232, 7.469], [5.41, 7.195, 6.71], [4.023, 3.966, 10.121], [7.487, 6.171, 10.299], [9.214, 9.609, 15.191], [5.585, 6.609, 8.225], [2.811, 0.039, 6.576], [4.327, 9.897, 11.415], [9.612, 7.793, 6.991], [8.996, 4.578, 7.866], [4.389, 8.449, 6.778], [5.712, 3.369, 8.078], [2.059, 8.22, 14.288], [4.189, 0.054, 24.142], [9.372, 5.472, 17.283], [5.661, 0.056, 22.757], [3.216, 0.076, 20.488], [2.896, 8.812, 24.514], [8.181, 7.054, 22.562], [4.328, 8.86, 20.551], [7.005, 8.844, 20.841], [0.544, 1.68, 19.185], [8.184, 3.555, 22.563], [1.925, 7.212, 18.991], [4.189, 3.555, 24.144], [6.773, 5.308, 23.048], [6.62, 5.569, 17.692], [0.499, 5.564, 18.961], [5.656, 7.056, 22.754], [0.09, 1.804, 24.565], [0.089, 8.806, 24.567], [5.877, 1.84, 19.306], [9.538, 5.476, 20.538], [8.689, 3.609, 20.468], [7.027, 1.663, 20.96], [1.529, 4.878, 17.351], [2.936, 0.056, 22.556], [5.337, 8.804, 24.57], [1.824, 8.904, 20.954], [9.441, 3.555, 24.145], [2.896, 2.608, 15.794], [1.522, 5.309, 23.042], [1.776, 1.77, 20.907], [5.919, 9.186, 16.856], [10.3, 3.57, 19.108], [1.526, 1.807, 23.041], [0.405, 7.058, 22.752], [7.179, 6.338, 15.422], [6.776, 1.805, 23.05], [2.479, 2.531, 18.625], [9.916, 7.328, 18.834], [5.814, 8.892, 19.072], [8.479, 7.225, 20.435], [5.661, 3.556, 22.757], [7.018, 5.486, 20.781], [1.525, 8.808, 23.04], [0.41, 0.057, 22.751], [0.087, 5.306, 24.567], [5.334, 5.306, 24.57], [4.935, 6.976, 19.065], [3.174, 3.484, 20.386], [9.439, 7.056, 24.144], [8.187, 0.049, 22.564], [1.784, 5.145, 20.633], [0.263, 9.997, 14.983], [4.296, 5.228, 20.698], [8.427, 0.069, 20.44], [2.934, 3.558, 22.56], [9.444, 0.053, 24.143], [8.147, 5.308, 24.518], [8.15, 1.808, 24.519], [0.6, 8.869, 19.368], [2.894, 5.311, 24.513], [3.794, 7.5, 12.168], [4.381, 1.808, 20.731], [6.774, 8.806, 23.047], [2.929, 7.065, 22.558], [0.408, 3.558, 22.752], [2.897, 1.808, 24.513], [4.186, 7.057, 24.142], [5.337, 1.805, 24.57], [3.316, 7.02, 20.422], [9.898, 10.478, 18.944], [8.147, 8.805, 24.52], [3.199, 1.069, 17.308], [4.01, 6.265, 14.945], [5.558, 3.835, 14.721], [2.802, 6.663, 13.512], [1.214, 3.352, 16.353], [5.35, 1.528, 16.947], [6.493, 0.252, 16.154], [8.385, 0.245, 16.086], [1.963, 10.454, 18.804], [2.728, 10.262, 15.911], [9.552, 1.775, 20.678], [10.457, 4.073, 12.919], [9.621, 8.847, 20.843], [3.584, 2.984, 13.798], [7.495, 7.711, 18.645], [4.737, 3.595, 18.905], [8.169, 6.746, 17.001], [5.832, 5.139, 19.269], [5.746, 5.578, 14.466], [0.227, 3.757, 14.899], [8.758, 5.005, 12.376], [7.063, 0.172, 18.855], [7.217, 3.448, 19.142], [0.595, 1.765, 17.094], [6.133, 8.782, 12.84], [4.475, 0.174, 18.784], [3.966, 4.783, 12.747]]}, "structure_after_r2SCAN": {"cell_angstrom": [10.5, 10.5, 30.0], "elements": "O Si Si Si O O O Si O O O Si Si O Si O Si Si Si O Si O O Si O O O Si Si O O O O O Si O O Si O O Si O O O O Si O O Si O O O O Si O Si O O O Si Si O O Si O O O O O O O O Hf O O Hf O O O O Hf O O Hf Hf O Hf O O O Hf O Hf O O O O O Hf O Hf O O O Hf O O Hf O O Hf Hf O O Hf O O O O Hf Hf O O O O Hf O Hf O O Hf O O O Hf O O O Hf O Hf O O Hf O O Nb Nb O Nb O O O O Sc O Sc O O Nb Nb Nb O O O O O O O O", "tags": "11100011111001000110111001011001110001011000001100101011000001110010000121212211121221122211111221212111221211112122221122111122221211222222112111111111111111111111111111", "positions_angstrom": [[4.554, 2.443, 12.351], [4.733, 3.85, 11.574], [6.569, 7.169, 9.381], [1.159, 3.825, 6.218], [6.919, 7.622, 6.234], [6.469, 1.469, 6.456], [10.187, 3.991, 10.111], [9.342, 2.604, 10.594], [8.483, 9.771, 13.596], [7.255, 0.369, 11.488], [0.939, 10.514, 11.14], [8.874, 3.632, 6.544], [10.361, 4.846, 8.719], [2.285, 0.361, 13.286], [3.841, 4.795, 6.022], [1.033, 4.197, 7.805], [7.846, 0.888, 7.133], [7.046, 1.211, 10.075], [4.102, 0.39, 10.094], [4.77, 3.497, 5.623], [7.295, 5.388, 11.697], [9.801, 1.281, 9.816], [1.345, 5.832, 12.653], [8.081, 8.376, 7.118], [1.217, 0.791, 8.455], [9.627, 2.506, 12.145], [1.856, 8.238, 7.636], [1.756, 9.927, 14.5], [0.344, 0.083, 9.612], [8.982, 2.022, 6.837], [10.392, 9.069, 9.088], [6.29, 4.137, 11.487], [5.651, 8.021, 10.363], [8.953, 8.378, 15.892], [2.26, 1.358, 7.352], [3.602, 4.779, 7.621], [3.718, 9.927, 8.846], [7.054, 10.207, 12.96], [2.317, 4.683, 5.43], [7.768, 2.655, 10.229], [1.902, 1.141, 11.879], [7.567, 8.204, 8.677], [1.594, 2.268, 6.204], [10.159, 4.002, 5.592], [4.715, 6.122, 5.7], [6.066, 3.047, 6.506], [6.326, 6.25, 12.707], [5.455, 1.228, 9.799], [0.318, 7.854, 8.111], [0.245, 6.421, 8.885], [2.931, 1.346, 10.632], [8.157, 9.908, 6.577], [1.731, 2.667, 12.474], [4.162, 3.597, 8.564], [6.292, 0.543, 14.187], [5.028, 8.576, 11.703], [7.372, 3.883, 5.982], [3.384, 2.216, 8.165], [7.768, 0.681, 8.718], [3.17, 9.232, 7.469], [5.41, 7.195, 6.71], [4.045, 3.993, 10.112], [7.409, 6.103, 10.235], [9.148, 9.775, 15.08], [5.585, 6.609, 8.225], [2.811, 0.039, 6.576], [4.342, 9.977, 11.397], [9.612, 7.793, 6.991], [8.996, 4.578, 7.866], [4.389, 8.449, 6.778], [5.712, 3.369, 8.078], [1.916, 8.354, 14.104], [3.886, 0.336, 23.824], [9.098, 5.618, 17.117], [5.358, 0.337, 22.439], [2.926, 0.327, 20.196], [2.593, 9.094, 24.196], [7.878, 7.335, 22.244], [4.019, 9.09, 20.281], [6.708, 9.133, 20.521], [0.238, 1.939, 18.86], [7.882, 3.836, 22.246], [1.622, 7.502, 18.71], [3.886, 3.837, 23.826], [6.47, 5.589, 22.73], [6.215, 5.804, 17.283], [0.202, 5.85, 18.707], [5.353, 7.338, 22.437], [-0.213, 2.086, 24.247], [-0.214, 9.088, 24.249], [5.612, 2.13, 18.992], [9.248, 5.761, 20.305], [8.416, 3.887, 20.182], [6.739, 1.924, 20.642], [1.371, 5.166, 17.22], [2.633, 0.338, 22.238], [5.034, 9.085, 24.252], [1.51, 9.214, 20.65], [9.138, 3.836, 23.827], [2.705, 2.718, 15.62], [1.22, 5.591, 22.725], [1.494, 2.051, 20.586], [5.715, 9.386, 16.624], [10.076, 3.864, 18.952], [1.223, 2.088, 22.723], [0.102, 7.34, 22.434], [7.111, 6.512, 15.133], [6.473, 2.087, 22.732], [2.174, 2.752, 18.249], [9.609, 7.597, 18.554], [5.511, 9.093, 18.798], [8.188, 7.484, 20.141], [5.358, 3.838, 22.44], [6.707, 5.772, 20.456], [1.222, 9.089, 22.722], [0.107, 0.338, 22.433], [-0.215, 5.588, 24.249], [5.031, 5.588, 24.252], [4.602, 7.233, 18.748], [2.871, 3.74, 20.042], [9.136, 7.337, 23.826], [7.884, 0.331, 22.246], [1.506, 5.456, 20.375], [0.206, 10.162, 14.926], [4.006, 5.465, 20.358], [8.145, 0.337, 20.115], [2.631, 3.839, 22.242], [9.141, 0.334, 23.826], [7.844, 5.589, 24.2], [7.847, 2.089, 24.201], [0.304, 9.137, 19.062], [2.591, 5.593, 24.196], [3.807, 7.592, 12.114], [4.079, 2.101, 20.397], [6.472, 9.087, 22.73], [2.626, 7.346, 22.24], [0.106, 3.839, 22.434], [2.594, 2.09, 24.195], [3.883, 7.339, 23.825], [5.035, 2.087, 24.252], [3.013, 7.256, 20.118], [9.613, 10.736, 18.631], [7.844, 9.086, 24.202], [3.083, 1.244, 17.057], [3.806, 6.315, 14.818], [5.484, 3.941, 14.67], [2.678, 6.796, 13.34], [1.084, 3.63, 16.214], [5.174, 1.764, 16.745], [6.416, 0.458, 16.081], [8.309, 0.375, 15.978], [1.696, 10.73, 18.492], [2.67, 10.335, 15.782], [9.255, 2.03, 20.365], [10.453, 4.212, 12.644], [9.323, 9.125, 20.537], [3.375, 3.099, 13.681], [7.167, 7.86, 18.376], [4.445, 3.851, 18.565], [7.945, 6.932, 16.741], [5.544, 5.402, 18.916], [5.567, 5.659, 14.35], [0.398, 4.154, 14.638], [8.719, 5.127, 12.332], [6.833, 0.461, 18.48], [6.945, 3.741, 18.842], [0.053, 2.233, 16.828], [6.128, 8.876, 12.843], [4.261, 0.387, 18.574], [3.946, 4.853, 12.68]]}, "run_times": ["melt and quench of 2 cells with the learned potential PET-MAD, 64 runs (170 atoms): 2,147 to 6,907 s each on 4 vCPUs (AMD EPYC, Intel Xeon).", "r²SCAN relaxation, 126 runs (170 atoms): 148 to 974 s each on 16 vCPUs (AMD EPYC, Intel Xeon).", "HSE06 single point, 4 runs (170 atoms): 543 to 800 s each on 16 vCPUs (AMD EPYC, Intel Xeon)."]}